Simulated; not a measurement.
{"formula": "TlCoF5", "space_group": "C2/c", "property": "band gap and magnetic moments under pressure", "method": {"name": "r²SCAN+U (U = 2.3 eV on Co), from cells of slightly less and more volume with the shape and atoms relaxed, at 0 K", "program": "dft", "known_error": "In our tests of r²SCAN on nine mostly stiff crystals without moments, the gap's dE/d ln V was on average 1.0 eV from the measured one and its dE/dP 7 meV per GPa, though a soft crystal's error per GPa can be many times that, and those tests say nothing of a magnet's slopes."}, "notes": ["The slopes leave out spin–orbit coupling, which can change them.", "The remaining notes are on the crystal's structure and ground state.", "In our tests on five chlorides and bromides, the gap in r²SCAN with a U was up to 1.5 eV too narrow. We have tested no fluoride, whose gap may be several eV too narrow.", "r²SCAN+U can choose the wrong magnetic order, or give one to a crystal that really has none."], "caution": "Some of these results are doubtful; see the notes after them.", "values": {"gap_slope_with_pressure_meV_per_GPa": 3.0, "gap_slope_with_log_volume_eV": -0.25, "least_direct_gap_slope_with_log_volume_eV": -0.25, "log_moment_slope_with_log_volume": 0.04, "hydrostatic_bulk_modulus_GPa": 81.2}, "structure": {"cell": {"a": 8.924, "b": 6.604, "c": 7.523, "beta": 114.23}, "sites": [["Tl", "4e", 0, 0.4485, 0.25], ["Co", "4a", 0, 0, 0], ["F", "4e", 0, 0.1048, 0.25], ["F", "8f", 0.018, 0.3069, 0.9675], ["F", "8f", 0.2437, 0.0401, 0.6311]], "relaxed_in": "r²SCAN+U (U = 2.3 eV on Co)", "starting_structure": "a calculated one from the Alexandria database"}, "ground_state": {"method": "r²SCAN+U", "program": "dft", "energy_above_hull_meV_per_atom": 25, "band_gap_eV": 1.23, "band_gap_with_spin_orbit_eV": 1.25, "magnetic_order": "antiferromagnetic"}, "notes_on_the_results": {"notes": ["With 2% less and more volume (steps of 0.02 in ln V), and the shape and atoms relaxed, in the same magnetic order, the pressure changes by +1.56 and −1.69 GPa, which is a bulk modulus of 81.2 GPa. Each 1% of volume changes a by 0.47%, b by 0.32% and c by 0.34%, and the angles too.", "The r²SCAN+U gap changes by +5 meV when squeezed and by −5 meV when stretched, so dE/d ln V is −0.25 eV and dE/dP is 3.0 meV per GPa.", "The gap stays direct, so the least direct gap has nearly the same slope.", "The integral of the spin density's size, which is 0.42 μB per atom, changes by −0.09% when squeezed and by +0.08% when stretched, so d ln m/d ln V is 0.04.", "Its elastic constants didn't settle whether the structure is mechanically stable, and these results are for it with its symmetry kept.", "A slope of under 1 eV in the volume is within the method's error, so even its sign is unsure."]}, "run_times": {"this_property": ["r²SCAN+U relaxation in a fixed cell, 9 runs (28 atoms, 96 k-points, spin-polarised): from 59 s (2 steps) to 2.0 min (5 steps) on 16 vCPUs (Intel Xeon), summing to 12 min.", "r²SCAN+U single point with band energies, 3 runs (28 atoms, 96 k-points, bands at 49 k-points, spin-polarised): 30 to 39 s each on 16 vCPUs (Intel Xeon), summing to 1.7 min.", "Together these used 3.6 vCPU-hours."]}}